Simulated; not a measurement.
{"formula": "Na3AlF6", "space_group": "Immm", "property": "surface energy and band edges", "of": {"face": "(0 1 1)", "termination": "half a plane of Na, with NaF3 at 1.29 Å beneath it as cut"}, "method": {"name": "r²SCAN on a slab", "program": "dft"}, "notes": ["The cut leaves half of one plane on each side, and a face that ends in a whole plane can have very different values.", "The cut breaks 33.9 Na–F (2.15 to 3.03 Å) bonds per nm², for the two new faces together.", "The slab is bare and stoichiometric. A learned potential (PET-OMat) chose its cut and starting positions, from which r²SCAN relaxed it, with its middle held.", "The remaining notes are on the crystal's structure and ground state.", "A real form can lie above another if it is made at high pressure or temperature. DFT can also misrank two forms, as r²SCAN puts rutile above anatase, and hcp Co above bcc.", "The gap of a halide in r²SCAN is typically 25 to 35% too narrow, by our tests."], "caution": "Some of these results are doubtful; see the notes after them.", "values": {"surface_energy_J_per_m2": null, "ionisation_energy_eV": null, "electron_affinity_eV": null}, "structure": {"cell": {"a": 5.445, "b": 5.711, "c": 7.905}, "sites": [["Na", "2a", 0, 0, 0], ["Na", "4j", 0.5, 0, 0.281], ["Al", "2c", 0.5, 0.5, 0], ["F", "4i", 0, 0, 0.2726], ["F", "8n", 0.2633, 0.281, 0]], "relaxed_in": "r²SCAN", "starting_structure": "a calculated one from the Materials Project", "slab": {"atoms": 100, "thickness_A": 23.1, "surface_cell": {"a": 5.58, "b": 9.51, "gamma": 88.3}}}, "ground_state": {"method": "r²SCAN", "program": "dft", "energy_above_hull_meV_per_atom": 68, "magnetic_order": "none"}, "notes_on_the_results": {"notes": ["More than 3.5 Å below the face, neighbouring atoms move 0.5 Å against each other as the slab relaxes, so it may no longer be a piece of this crystal. So its figures are unreliable, and none is given as a value.", "The remaining notes are on the crystal's structure and ground state.", "The crystal lies 68 meV per atom above another structure of this formula, a measured one (COD 9012281) in space group P2_1/c."], "on_the_method": {"known_error": "None applies, since it gives no value."}}, "run_times": {"this_property": ["The learned potential PET-OMat, first guess at the structure, which DFT may not use (10 atoms): 9 s on 4 vCPUs (Intel Xeon).", "The learned potential PET-OMat, screening and relaxations of candidate slabs, 3 runs (at most 128 atoms): from 1.8 min (1 face) to 8.1 min (12 faces) on 16 vCPUs, summing to 12 min.", "r²SCAN relaxation in a fixed cell, 5 runs (cell with vacuum): from 14 s (30 atoms, 9 k-points, 5 steps) to 62 s (100 atoms, 6 k-points, 8 steps) on 16 vCPUs (Intel Xeon), summing to 3.1 min.", "r²SCAN single point, 4 runs (cell with vacuum): from 25 s to 35 s (both of those: 60 atoms, 12 k-points) on 16 vCPUs, summing to 1.9 min.", "r²SCAN single point, 5 runs: from 16 s (30 atoms, 9 k-points, cell with vacuum) to 51 s (30 atoms, 16 k-points, cell with vacuum) on 4 vCPUs (Intel Xeon), summing to 2.6 min.", "r²SCAN single point with band energies, 2 runs (cell with vacuum): 40 s (50 atoms, 16 k-points, bands at 28 k-points) and 79 s (100 atoms, 12 k-points, bands at 22 k-points) on 16 vCPUs (Intel Xeon).", "r²SCAN single point with band energies, 2 runs (10 atoms, bands at 1 k-point): 8 s (48 k-points) and 9 s (4×4×4 k-mesh) on 4 vCPUs (Intel Xeon).", "HSE06 single point with band energies (10 atoms, 48 k-points, bands at 3 k-points): 12 s on 16 vCPUs (Intel Xeon).", "HSE06 single point (30 atoms, 9 k-points, cell with vacuum): 26 s on 16 vCPUs (Intel Xeon).", "Together these used 5.5 vCPU-hours.", "These runs were for 3 cuts of its faces together."]}}